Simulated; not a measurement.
{"film": "amorphous La₂Si₂O₇", "guest": "Mg", "method": "Plane-wave PAW DFT in our DFT code, at Γ, in fixed periodic cells with one added atom of the guest. Many starts were proposed by a learned potential, and r²SCAN found every structure here, with a cutoff of 330 eV, coarse grids and a held total spin. Energies are single points at those structures, with a free spin and the program's search for lower electronic states, in r²SCAN, r²SCAN+rVV10 and PBEsol at 570 eV, and in HSE06 and DD-PBE0 at 510 eV. (The cutoffs are smooth, and the program's warnings quote their upper ends, 10% higher.) Another method may prefer another site, spin or path than r²SCAN's. DD-PBE0 is PBE0 with 1/ε∞ of exact exchange, here 0.31. A full shell with a wide gap was tested for a magnetic state only in r²SCAN. There is no spin–orbit coupling, and no thermal or zero-point term. A cell's highest filled and lowest empty Kohn–Sham levels are given where they lie at the guest, shifted for its images, which can put them outside the gap.", "cells": "The film is modelled by 6 periodic cells, with no surface, which were chosen from 8 for a low energy, a wide gap and few dangling bonds. First the learned potential PET-MAD-S 1.6 quenched them from the melt at a median rate of about 70 K/ps, with springs to keep hot anions from pairing. r²SCAN, in an earlier build of our DFT code, then aged each by keeping whichever of over 100 local disturbances lowered it, and r²SCAN+rVV10 relaxed it to zero stress. This record uses 2 of them.", "check_against_measurements": "We found no measured energy of solution or charge level to check these against. Ten ions' bonds in silica, two silicate glasses and As₂Se₃ were a mean of 3.7% from those in X-ray absorption, and mostly too long, which missed our mark of 3%. The measured ions have compensating charges nearby, which these lack, and six are in a glass of another composition.", "known_errors": "Cells scatter by a median 0.14 eV, and in 10 trials another seed's first search moved the stablest energy by a mean of 0.15 eV (each about 6% of a typical one), and at worst by 0.65 eV. In cells four times as large, 9 energies at charge +1 moved by a mean of 0.02 eV (about 1%), 16 at +2 by 0.10 eV (2%), and 10 at higher charges by 0.25 eV (5%), and at worst by 0.53 eV. About a tenth of charged sites have a potential that is centred away from the guest, and can be further off. VASP's r²SCAN, at the same structures, differed from 21 energies of solution by a mean of 0.04 eV (1.5%). A search twice as hard found a site over 0.1 eV lower for 16 of 81 charges, and ended that much higher for 3. Real films have rarer and deeper sites, and other defects, than a few small cells do, and their density may differ.", "film_alone": {"atoms_in_a_cell": {"La": 20, "O": 70, "Si": 20}, "density_g_per_cm3": 4.71, "r²SCAN_permittivity_at_Γ_as_a_median_of_three_cells": {"static": 13.55, "optical": 3.24}, "gap_at_Γ_eV": {"r²SCAN": 4.78, "r²SCAN+rVV10": 4.72, "PBEsol": 4.19, "HSE06": 6.01, "DD-PBE0": 7.32}}, "definitions": "An energy of solution is that of moving one atom from its own crystal (hcp Mg, relaxed in each semilocal method on a dense mesh), or from the vacuum, to the lowest site found in a cell. Any electrons go to or from the middle of that method's gap. A real contact sets another Fermi level, and each eV higher adds the charge × 1 eV, so a negative energy needn't mean that the metal dissolves. A charge is the whole cell's, and needn't be the guest's oxidation state. Its images are corrected by Kumagai and Oba's scheme. Charges from 0 to +2 were tried. A learned potential relaxed over 100 starts in a cell, in its voids and its bonds, and at each charge r²SCAN relaxed the lowest few and some others. In cell 1 r²SCAN also started from low sites found there for W, Pt and Rh. In cell 2 r²SCAN also started from low sites found there for Fe, Mo and Au. The guest replaces no atom, so a slow reaction with the film could end lower. A charge has values only if r²SCAN leaves no loose electron, hole or spin in the film in at least half of the cells, though the film's own bonds may take up or give a pair of electrons. A level under 0 or over the gap lies in a band. Two of the film's atoms count as bonded up to 0.33 Å over their covalent radii's sum, unless both are Si, Ge, B or P and they share two or more N, O or C neighbours. A bond is listed as broken or made only if their distance also changes by over 0.5 Å, and a metal's contacts with metals, Si or Ge aren't listed.", "stablest_charge_at_mid-gap": {"r²SCAN": "+2", "r²SCAN+rVV10": "+2", "PBEsol": "+2", "HSE06": "+2", "DD-PBE0": "+2"}, "its_mean_energy_of_solution_eV": {"from_its_crystal": {"r²SCAN": -3.6, "r²SCAN+rVV10": -3.78, "PBEsol": -3.42}, "from_the_free_atom": {"r²SCAN": -5.31, "r²SCAN+rVV10": -5.6, "PBEsol": -5.14, "HSE06": -5.21, "DD-PBE0": -5.49}}, "mean_charge_levels_over_the_valence_edge_eV": {"r²SCAN": {"+2/0": 3.9}, "r²SCAN+rVV10": {"+2/0": 3.87}, "PBEsol": {"+2/0": 3.52}, "HSE06": {"+2/0": 4.71}, "DD-PBE0": {"+2/0": 5.48}}, "methods_agree_on": {"the_stablest_charge": true, "the_sign_from_its_crystal": true, "the_sign_from_the_free_atom": true}, "by_charge": {"0": {"mean_from_its_crystal_eV": {"r²SCAN": -0.59, "r²SCAN+rVV10": -0.76, "PBEsol": -0.58}, "mean_from_the_free_atom_eV": {"r²SCAN": -2.3, "r²SCAN+rVV10": -2.58, "PBEsol": -2.3, "HSE06": -1.81, "DD-PBE0": -1.85}, "r²SCAN_lowest_sites": {"cell 1": {"from_its_crystal_eV": -1.17, "film's_bonds_changed": {"broken": {"La–O": 28, "Si–O": 1}, "made": {"La–O": 26}}, "neighbours_Å": "O 2.04, O 2.08, O 2.13, O 2.15, O 2.17, O 2.22", "guest's_Bader_charge_e": 1.77, "cell's_moment_μB": 0, "atoms_within_3.6_Å_of_the_guest_xyz": "O 0.39 -0.08 -2.00; O 1.68 0.29 1.20; O 0.46 -2.07 0.16; O -1.38 1.52 -0.65; O -1.18 0.06 1.82; O -1.76 -1.16 -0.67; Si -1.13 -2.52 -0.10; O 2.37 2.07 -0.85; La 1.46 2.61 1.52; La -3.28 0.14 0.77; Si 1.70 -0.10 -2.92; La -1.75 0.27 -2.91; Si -1.92 2.88 0.02; Si -0.78 0.19 3.39; Si 1.89 -2.95 0.14"}, "cell 2": {"from_its_crystal_eV": 0.0, "film's_bonds_changed": {"broken": {"La–O": 2, "Si–O": 1}, "made": {"La–O": 4}}, "neighbours_Å": "O 1.95, O 1.99, O 2.02, Si 2.59, La 3.60", "guest's_Bader_charge_e": 1.68, "cell's_moment_μB": 0, "highest_filled_level": {"over_the_film's_valence_edge_eV": 1.5, "share_on_the_guest": 0.17}, "atoms_within_3.6_Å_of_the_guest_xyz": "O -0.41 0.20 -1.89; O -1.81 0.50 0.68; O 0.83 1.24 1.36; Si 1.24 -1.74 1.47; O -0.63 2.89 -0.69; La -2.47 1.42 -1.50; Si -2.90 -0.51 1.39; O 2.80 -1.33 1.13; O 0.70 -1.28 3.07; La 1.77 2.65 -1.20; O 2.84 0.41 -1.88; La -1.17 1.66 2.78; O 0.75 -3.01 -1.52; O -2.61 -2.06 0.97; Si 2.21 1.83 1.96; La -1.00 -3.46 -0.07"}}}, "+2": {"mean_from_its_crystal_eV": {"r²SCAN": -3.6, "r²SCAN+rVV10": -3.78, "PBEsol": -3.42}, "mean_from_the_free_atom_eV": {"r²SCAN": -5.31, "r²SCAN+rVV10": -5.6, "PBEsol": -5.14, "HSE06": -5.21, "DD-PBE0": -5.49}, "r²SCAN_lowest_sites": {"cell 1": {"from_its_crystal_eV": -3.92, "charge_correction_in_that_eV": 0.36, "film's_bonds_changed": {"broken": {"La–O": 25}, "made": {"La–O": 24}}, "neighbours_Å": "O 2.04, O 2.09, O 2.13, O 2.14, O 2.19, O 2.22", "guest's_Bader_charge_e": 1.77, "cell's_moment_μB": 0, "atoms_within_3.6_Å_of_the_guest_xyz": "O 0.46 -0.18 -1.99; O 1.71 0.25 1.18; O -1.34 1.51 -0.68; O 0.39 -2.07 0.35; O -1.20 0.07 1.83; O -1.75 -1.17 -0.70; Si -1.18 -2.52 -0.07; O 2.38 2.07 -0.85; La 1.45 2.54 1.64; La -3.29 0.12 0.76; La -1.70 0.26 -2.92; Si 1.79 -2.89 0.02; Si 1.74 -0.11 -2.94; Si -1.91 2.85 -0.01; Si -0.77 0.09 3.39"}, "cell 2": {"from_its_crystal_eV": -3.29, "charge_correction_in_that_eV": 0.35, "film's_bonds_changed": {"broken": {"La–O": 24}, "made": {"La–O": 22, "Si–O": 1}}, "neighbours_Å": "O 1.90, O 2.03, O 2.10, O 2.13, O 2.19", "guest's_Bader_charge_e": 1.75, "cell's_moment_μB": 0, "atoms_within_3.6_Å_of_the_guest_xyz": "O 1.60 0.99 -0.29; O -0.12 -0.34 2.00; O -1.21 1.57 -0.71; O -0.38 -0.55 -2.02; O 0.94 -1.95 0.28; Si 0.25 -1.93 1.76; O -2.55 -0.73 -0.65; Si -2.72 0.93 -0.51; Si -1.73 -1.42 -1.91; Si 2.89 0.39 -1.10; La 0.44 1.76 -2.79; O 2.28 -0.14 -2.51; La 1.38 -2.47 -2.10; O -1.10 -2.80 1.88; O -1.21 -2.94 -1.68"}}}}, "charges_with_no_value": {"+1": "In r²SCAN an electron lies in the film, away from the guest, in most or all of the cells."}, "doubts": ["Some of these results are doubtful; see the notes after them."], "notes_on_the_results": {"doubts": ["At charge 0 in cell 1, in PBEsol, an electron lies in the film, away from the guest.", "At charge 0 in cell 1, the film ends 0.11 eV lower in r²SCAN once the guest is taken out again, and that gain isn't counted.", "At charge +2 in cell 1, the film ends 0.11 eV lower in r²SCAN once the guest is taken out again, and that gain isn't counted.", "At charge +2 in cell 2, the film ends 0.32 eV lower in r²SCAN once the guest is taken out again, and that gain isn't counted."]}, "run_times": ["the guest's starting places, by geometry alone, 2 runs: 15 s each on 4 vCPUs (Intel Xeon).", "relaxations with a learned potential, and not DFT, 12 runs (111 atoms): 8 to 38 s each on one shared H100.", "relaxations at each charge, in r²SCAN at the searches' cutoff, in our DFT code, 2 runs (111 atoms): 1,436 to 1,506 s each on 8 vCPUs (AMD EPYC 9755).", "relaxations at each charge, in r²SCAN at the searches' cutoff, in our DFT code, 6 runs (111 atoms): 151 to 314 s each on 4 vCPUs (AMD EPYC 9755).", "single points in r²SCAN, then r²SCAN+rVV10, then PBEsol, with the search for lower states, in our DFT code, 6 runs (110 to 111 atoms): 94 to 294 s each on 8 vCPUs (AMD EPYC, AMD EPYC 9755, Intel Xeon).", "single points in HSE06, then DD-PBE0, with the search for lower states, in our DFT code, 2 runs (110 atoms): 14 to 22 s each on one H200.", "relaxations of the film with the guest taken out, in r²SCAN at the searches' cutoff, in our DFT code, 2 runs (110 atoms): 356 to 384 s each on 4 vCPUs (AMD EPYC 9755).", "single points in r²SCAN, with the search for lower states, in our DFT code, 2 runs (110 atoms): 48 to 122 s each on 8 vCPUs (AMD EPYC, AMD EPYC 9755).", "single points in HSE06, then DD-PBE0, with the search for lower states, in our DFT code, 4 runs (111 atoms): 16 to 18 s each on one H100.", "the free atom in r²SCAN, in our DFT code (1 atoms): 39 s on 8 vCPUs (AMD EPYC).", "the free atom in r²SCAN+rVV10, in our DFT code (1 atoms): 51 s on 8 vCPUs (AMD EPYC).", "the free atom in PBEsol, in our DFT code (1 atoms): 7 s on 8 vCPUs (AMD EPYC).", "the free atom in HSE06, in our DFT code (1 atoms): 27 s on 8 vCPUs (AMD EPYC).", "the free atom in DD-PBE0, in our DFT code (1 atoms): 41 s on 8 vCPUs (Intel Xeon).", "the guest's own crystal, relaxed in r²SCAN, in our DFT code (2 atoms): 18 s on 8 vCPUs (AMD EPYC).", "the guest's own crystal, relaxed in r²SCAN+rVV10, in our DFT code (2 atoms): 13 s on 8 vCPUs (AMD EPYC).", "the guest's own crystal, relaxed in PBEsol, in our DFT code (2 atoms): 9 s on 8 vCPUs (AMD EPYC)."]}